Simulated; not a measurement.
{"formula": "AlVO4", "space_group": "I-4", "property": "point defect", "of": {"defect": "Mg on Al's site"}, "method": {"name": "HSE06 supercell at one k-point, with the atoms held where r²SCAN left them after a search in PBEsol, and corrected for its size", "program": "VASP 6.6.1, with our DFT code for the band gap and the permittivities, and pydefect 0.10.1 for the correction", "known_error": "Only two deep acceptors' levels were checked, which were 0.06 and 0.13 eV deeper than measured; it binds localised holes less deeply than our study in r²SCAN, by up to 2 eV in the widest gaps."}, "notes": ["Charges from +1 to −1 were calculated, in a supercell of 48 atoms whose images lie 11.1 Å apart. There, at one mean-value k-point, away from Γ, VASP relaxed nine defect structures with PBEsol, and then, with r²SCAN, the best at each charge that the defect held. A relaxation stops, often at its first step in the second functional, once it is predicted to gain under 4 meV more in the first or 8 meV in the second, and that gain is counted. One that runs out of steps may have up to 50 meV left. The size correction (after Kumagai and Oba) uses a static permittivity of 4.4 to 4.5 by axis.", "Only the nearest neighbours are listed, so longer bonds may be left out.", "In such a compound of V, HSE06's gap may be too wide as well as too narrow, and the levels' depths err with it.", "The remaining notes are on the crystal's structure and ground state.", "In our tests on thirteen oxides of pentavalent V, the gap in r²SCAN was from 13% narrower than the measured one to 30% wider, and more often wider."], "caution": "Some of these results are doubtful; see the notes after them.", "values": {"host_band_gap_eV": 5.02, "stable_charges": [0, -1], "further_charges_may_be_stable": true, "transition_levels": [{"charges": "0/-1", "above_valence_band_eV": 0.9, "below_conduction_band_eV": 4.11}]}, "structure": {"cell": {"a": 5.547, "c": 7.937}, "sites": [["Al", "2a", 0, 0, 0], ["V", "2c", 0, 0.5, 0.25], ["O", "8g", 0.0438, 0.2536, 0.1267]], "relaxed_in": "r²SCAN", "starting_structure": "a calculated one from the Open Quantum Materials Database"}, "ground_state": {"method": "r²SCAN", "program": "our DFT code", "energy_above_hull_meV_per_atom": 40, "magnetic_order": "none"}, "notes_on_the_results": {"notes": ["VASP then ran HSE06 on three of the defect's structures and on the perfect cell, with the atoms held. Those are the states that were stable in r²SCAN or might become so, and the hybrid hasn't tested any other charge. The valence-band top is the perfect cell's highest level, moved by r²SCAN's step from its k-point to the true top, and the gap of 5.0 eV is HSE06's by our DFT code.", "As the Fermi level rises through the gap, the defect's charge goes from 0 to −1. (0/−1) lies 0.90 eV above the valence-band top and 4.11 eV below the conduction-band bottom. No positive state was found to be stable in the gap (but no starting structure put a second hole into the first one's distortion).", "Counting from the valence-band top, the study from r²SCAN's energies, in the same gap, has (0/−1) at 1.75 eV. That study's energy at a charge of 0 isn't plain r²SCAN's, whose self-interaction tends to spread a carrier. The trapped hole's energy is taken from its orbital, as calculated in the same structure without that carrier.", "At a charge of −1, it has 4 O at 1.92 Å, where Al had 4 O at 1.75 Å. At a charge of 0, with one unpaired electron and 68% of the atoms' spin on two O, it has 4 O at 1.90 to 2.02 Å, where Al had 4 O at 1.75 Å, and lies 0.3 Å off the site.", "At a charge of 0, HSE06 leaves a force of 1.0 eV/Å, net of any in the perfect cell, on an atom, so that state might gain up to some tenths of an eV by relaxing. With self-interaction taken out, the study in r²SCAN traps a hole 1.75 eV from the valence-band top, at a charge of 0. Methods can differ by half an eV or more on such a carrier, even on one structure.", "At a charge of +1 at least one starting structure didn't settle, or rearranged the whole cell, and is left out.", "The remaining notes are on the crystal's structure and ground state.", "The crystal's relaxation moved far from the starting structure.", "The crystal lies 40 meV per atom above another structure of this formula, one from the Materials Project in space group P-1."]}, "run_times": {"this_property": ["Our DFT code, r²SCAN single point (6 atoms, 4×4×4 k-mesh): 5 s on 4 vCPUs (AMD EPYC).", "Our DFT code, HSE06 single point with band energies (6 atoms, 4×4×4 k-mesh, bands at 1 k-point): 13 s on 16 vCPUs (AMD EPYC).", "Our DFT code, r²SCAN single point with band energies (6 atoms, 6×6×6 k-mesh, bands at 4 k-points): 6 s on 4 vCPUs (AMD EPYC).", "Our DFT code, r²SCAN DFPT Γ-point phonons, permittivity and Born charges with their ground state (6 atoms, 4×4×4 k-mesh, further k-points of its own for the field's response): 20 s on 4 vCPUs (AMD EPYC).", "pydefect, finite-size charge corrections, 16 runs: 2 to 3 s each on 4 vCPUs (AMD EPYC), summing to 39 s.", "Its runs, timed or not, include those on the perfect crystal, and the semilocal search for the defect's structures."]}}